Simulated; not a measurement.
{"film": "amorphous In–Ga–Zn oxide (In:Ga:Zn = 2:2:1)", "defect": "one added F", "series": "Added F atoms in amorphous In–Ga–Zn oxide (In:Ga:Zn = 2:2:1), from site to site", "method": "Plane-wave PAW DFT in our DFT code, at the one k-point (¼, ¼, ¼) and at the film's own fixed lattice. r²SCAN found the structures, with the middle of a smooth cutoff at 330 eV in the searches and then at 540 eV. HSE06, DD-PBE0 and HISS are single points at those structures, at 510 eV. DD-PBE0 has 1/ε∞ = 0.278 of exact exchange, by the film's calculated ε∞, and HISS is a double range-separated hybrid. An even number of electrons was relaxed without spin, and then tested for a lower magnetic state in r²SCAN, but not in the hybrids. \"HSE06, relaxed\" is no single point, but has each structure converged again in HSE06. At each charge DFT relaxed starting structures about the site. Where a first round of those gave a form of the wanted sort, with an even number of electrons, a learned potential proposed more. The lowest form of that sort was taken, which needn't be the lowest in the cell. Where hops were searched, it then settled, step by step, into any lower minimum that it reaches with its charge kept, either over less than 0.2 eV or, if that minimum is no hop away, by a way no higher than its lowest hop. The film wasn't annealed about it. Only the ion F⁻ was searched, between the film's atoms or in the place of an O that it pushes out. The first starts lay within about 3.5 Å of the chosen O, and were followed wherever they relaxed to. A formation energy has the Fermi level at the same method's conduction edge, counts F from ½F₂ at rest, and has Kumagai and Oba's correction for a charge's images. The edges are from a 2×2×2 mesh through Γ. Electrons that spread over more than a quarter of the atoms are the band's, and give no value. Atoms' charges and spins, lengths and harmonic wavenumbers are r²SCAN's, the last with all but the defect's own atoms held. A free energy adds the ideal gases, those atoms' modes and an O₂'s spin states, less the chosen O's three modes for each O of the film that those atoms include or replace, and no other change in the film's vibrations or edges. To see whether the glass itself had relaxed, each of r²SCAN's forms was undone and relaxed, which can miss a gain. A form one hop away wasn't, and may include one. It's the end of a hop that was recorded, and others may end lower. In, Ga and Zn count as bonded to O, F or N within 2.65, 2.35 and 2.5 Å, and to Cl within 0.35 more. Two anions are bonded within 2.1 Å, or 2.3 with Cl. A metal's count of O leaves out an added O₂. Its bond to O is broken or made if it passes that length by 0.15 Å on both sides. Coordinates are in Å from the middle of the defect's anions, or from the O that has most of a lone hole, as are a form's distances to the chosen site and to other forms. The film's change leaves out any atom that is added or taken out, with its bonds.", "film's_making": "The film is modelled by 8 cubic, periodic and stoichiometric cells of 168 atoms, with no surface and no hydrogen of their own. A learned potential cooled each from a melt, at 10 K/ps from 1,900 to 700 K, at no pressure. r²SCAN relaxed the cells to zero pressure, though a cube keeps a shear stress of about 1 GPa, and aged them: it put a vacancy (neutral, and +2) or a proton at each O, or a hydride beside each metal atom, relaxed, undid that and relaxed again, and kept any form that was over 0.04 eV lower with no O–O or metal–metal bond. A wider search can still find lower ones. A sputtered or ALD film isn't made so, and its structure may differ.", "known_errors": "At 30 sites of ten such defects in three compositions, r²SCAN's search was repeated with up to twice the starts and other random shakes. Of their 55 forms, 51 kept their energy within 0.05 eV. The other four differed by 0.3 to 0.5 eV (20 to 35% of r²SCAN's mean gap), two each way, so a search can miss a lower form. In cells four times as large, relaxed again in r²SCAN at the lower cutoff and with no new search, 55 formation energies moved by 0.13 eV, and 39 levels by 0.12 (root mean squares; both about 9% of that gap). Those of charged added O, of two holes and of two trapped electrons moved by up to 0.5. At the same structures, 16 r²SCAN levels differed in VASP by 0.04 eV, and 47 formation energies by 0.08 (root mean squares; 3 and 6% of that gap).", "lab_check": "No energy or level of this defect in an amorphous film was compared with a measurement, so those and their trends with composition are unchecked. In crystals, the enthalpies of making ZnF₂ and GaF₃ from their metals' oxides and F₂, with O₂ given off, were compared with measured ones, at 298 K and with r²SCAN's harmonic modes. HSE06's were 2.5% off (0.05 eV for each F; a root mean square), within our bar of 0.2 eV, r²SCAN's and DD-PBE0's 3%, and HISS's 6%. HSE06's gap of amorphous InGaZnO₄ is 21% under measured ones, and DD-PBE0's and HISS's are 8 to 9% over.", "cell": {"atoms": "In28 Ga28 Zn14 O98", "side_Å": 12.85, "film's_density_g/cm³": 5.88}, "site": "cell 7, site 162, an O that was chosen at random, apart from its cell's others", "cell's_gap_eV": {"r²SCAN": 1.27, "HSE06": 2.4, "DD-PBE0": 3.38, "HISS": 3.34, "HSE06, relaxed": 2.41}, "calculated_static_permittivity_in_the_correction": 12.5, "charges": [{"charge": "−1", "starting_structures": "45", "it_is": "a fluoride ion", "its_anions": [{"atom": "F", "its_metals_(and_how_many_O_each_has)": "Ga at 2.15 Å (4 O), Ga at 2.25 Å (4 O), In at 2.27 Å (4 O)", "Bader_charge_e": -0.81}], "from_the_chosen_site_Å": 4.59, "film's_change": {"furthest_move": "Ga by 0.58 Å", "move_over_0.5_Å": "1 Ga", "bonds_broken": "1 In–O and 2 Ga–O", "bonds_made": "2 Ga–O"}, "atoms_within_3.5_Å_xyz": "F 0.00 0.00 0.00; Ga -0.38 -2.09 0.30; Ga 1.72 -0.30 1.41; In -0.15 2.17 0.65; O 1.46 -1.94 0.60; O 0.80 1.08 2.17; O -0.36 1.29 -2.34; O -2.12 1.72 0.21; O -1.82 -1.55 1.40; Zn -2.11 0.90 -1.65; O -1.10 -2.34 -1.43; O 1.81 -0.99 -2.14; O 3.00 0.44 0.27; Ga 1.24 0.56 -2.86; O 1.03 3.21 -0.61; In -3.24 -0.07 1.12; Ga 3.19 -0.96 -0.93", "its_own_atoms'_wavenumbers_cm⁻¹": [328, 272, 194], "formation_energy_eV": {"r²SCAN": -2.86, "HSE06": -2.8, "DD-PBE0": -3.25, "HISS": -3.39, "HSE06, relaxed": -2.89}, "of_which_the_images'_correction_in_r²SCAN_eV": 0.12, "to_add_for_a_free_energy_eV": {"against": "1 bar of F₂", "100 °C": 0.32, "250 °C": 0.44}}], "note_on_the_runs": "A run of rough relaxations has up to four, with the time of all and the steps of the longest.", "run_times": ["rough r²SCAN relaxations of a search, in our DFT code, 13 runs (168 to 169 atoms): 90 to 1,890 s each on 4 vCPUs (AMD EPYC, Intel Xeon).", "relaxations with a learned potential, and not DFT (169 atoms): 6 s on one shared H100.", "r²SCAN relaxation and single point, in our DFT code, 2 runs (168 to 169 atoms): 254 to 493 s each on 8 vCPUs (Intel Xeon).", "single points in HSE06, DD-PBE0, HISS, with the search for lower states, in our DFT code (169 atoms): 52 s on one H100.", "HSE06 relaxation and single point, in our DFT code (169 atoms): 35 s on one H100.", "r²SCAN force constants by finite differences, in our DFT code, 2 runs (168 to 169 atoms): 208 to 996 s each on 8 vCPUs (AMD EPYC, Intel Xeon).", "the molecule F₂ in each method, with its modes, in our DFT code (2 atoms): 147 s on 8 vCPUs (AMD EPYC).", "rough r²SCAN relaxations of a search, in our DFT code (168 atoms): 57 s on 8 vCPUs (AMD EPYC).", "r²SCAN relaxation and single point, in our DFT code (168 atoms): 15 s on one H200.", "single points in HSE06, DD-PBE0, HISS, with the search for lower states, in our DFT code (168 atoms): 37 s on one H200.", "HSE06 relaxation and single point, in our DFT code (168 atoms): 31 s on one H200.", "single points in r²SCAN, HSE06, DD-PBE0, HISS, with the search for lower states, in our DFT code (168 atoms): 126 s on one H200.", "single points in HSE06, with the search for lower states, in our DFT code (168 atoms): 37 s on one H200."]}